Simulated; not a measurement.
{"series": "dissociative adsorption, as the crystal changes (reaction: B(C₂H₅)₃(g) → B(C₂H₅)₂* + C₂H₅*; face: (10-10); cover of the other sites: none; site: two bonded surface atoms)", "what_changes": "the crystal", "about": "These values are gathered from the members' own records, and the series may have further members that aren't given here. A pair of members is compared in the methods that have both. The methods disagree on it if two put it in opposite orders, each by more than any stated margin, and it's otherwise too close to tell if one is within that margin. Signs are counted likewise. A percentage is null where the mean size is within the margin. Agreement between methods doesn't show that they're right.", "quantities": [{"quantity": "the adsorption energy, in eV", "methods_and_checks": ["Plane-wave PAW DFT on slabs in the DFT code, with no zero-point terms. A learned potential proposed the structures, r²SCAN+rVV10 converged them, and any other method is a single point on those. This sort of step missed our check against measurements. Against 3 measured activation energies of hydrides' and HCl's sticking on Si(001) and Ge(001), with zero-point terms added and the lowest of our mechanisms for each, r²SCAN+rVV10 was off by 0.33 eV on average (98% of their mean size), and too low in each. On the same structures the error was 0.26 eV (77%) in HSE06-D3(BJ), 0.21 eV (62%) in rev-vdW-DF2, 0.19 eV (57%) in RPBE. An apparent activation energy of sticking is only a rough measure of the saddle's energy from the gas. RPBE has no dispersion term, so can put a state that dispersion binds, as it does a large adsorbed molecule, far too high. The methods' agreement is therefore also counted without it."], "members": [{"member": "GaN, at two bonded surface atoms (bare Ga and bare N)", "r²SCAN+rVV10": -1.64, "HSE06-D3(BJ)": -1.78, "rev-vdW-DF2": -1.42, "RPBE": 0.24, "ωB97M-V": -1.68}, {"member": "InN, at two bonded surface atoms (bare In and bare N)", "r²SCAN+rVV10": -1.88, "HSE06-D3(BJ)": -2.01, "rev-vdW-DF2": -1.58, "RPBE": -0.02}], "agreement": {"margin": 0.03, "all methods but RPBE": {"on_each_member's_sign": {"agree": 2, "disagree": 0}, "on_each_pair's_order": {"agree": 1, "disagree": 0}}, "all methods": {"on_each_member's_sign": {"agree": 0, "disagree": 1, "too_close_to_tell": 1}, "on_each_pair's_order": {"agree": 1, "disagree": 0}}, "HSE06-D3(BJ) against r²SCAN+rVV10": {"on_each_member's_sign": {"agree": 2, "disagree": 0}, "on_each_pair's_order": {"agree": 1, "disagree": 0}, "mean_difference": -0.135, "mean_absolute_difference_as_percent_of_the_mean_size": 7.7, "mean_absolute_difference_in_changes_between_members_as_percent_of_their_mean_size": 4.2}, "rev-vdW-DF2 against r²SCAN+rVV10": {"on_each_member's_sign": {"agree": 2, "disagree": 0}, "on_each_pair's_order": {"agree": 1, "disagree": 0}, "mean_difference": 0.26, "mean_absolute_difference_as_percent_of_the_mean_size": 14.8, "mean_absolute_difference_in_changes_between_members_as_percent_of_their_mean_size": 33.3}, "RPBE against r²SCAN+rVV10": {"on_each_member's_sign": {"agree": 0, "disagree": 1, "too_close_to_tell": 1}, "on_each_pair's_order": {"agree": 1, "disagree": 0}, "mean_difference": 1.87, "mean_absolute_difference_as_percent_of_the_mean_size": 106.3, "mean_absolute_difference_in_changes_between_members_as_percent_of_their_mean_size": 8.3}}}, {"quantity": "the reaction energy, in eV", "methods_and_checks": ["Plane-wave PAW DFT on slabs in the DFT code, with no zero-point terms. A learned potential proposed the structures, r²SCAN+rVV10 converged them, and any other method is a single point on those. This sort of step missed our check against measurements. Against 3 measured activation energies of hydrides' and HCl's sticking on Si(001) and Ge(001), with zero-point terms added and the lowest of our mechanisms for each, r²SCAN+rVV10 was off by 0.33 eV on average (98% of their mean size), and too low in each. On the same structures the error was 0.26 eV (77%) in HSE06-D3(BJ), 0.21 eV (62%) in rev-vdW-DF2, 0.19 eV (57%) in RPBE. An apparent activation energy of sticking is only a rough measure of the saddle's energy from the gas. RPBE has no dispersion term, so can put a state that dispersion binds, as it does a large adsorbed molecule, far too high. The methods' agreement is therefore also counted without it."], "members": [{"member": "GaN, at two bonded surface atoms (bare Ga and bare N)", "r²SCAN+rVV10": -2.73, "HSE06-D3(BJ)": -2.9, "rev-vdW-DF2": -2.46, "RPBE": -0.93, "ωB97M-V": -2.93}, {"member": "InN, at two bonded surface atoms (bare In and bare N)", "r²SCAN+rVV10": -2.91, "HSE06-D3(BJ)": -3.1, "rev-vdW-DF2": -2.59, "RPBE": -1.25}], "agreement": {"margin": 0.03, "all methods but RPBE": {"on_each_member's_sign": {"agree": 2, "disagree": 0}, "on_each_pair's_order": {"agree": 1, "disagree": 0}}, "all methods": {"on_each_member's_sign": {"agree": 2, "disagree": 0}, "on_each_pair's_order": {"agree": 1, "disagree": 0}}, "HSE06-D3(BJ) against r²SCAN+rVV10": {"on_each_member's_sign": {"agree": 2, "disagree": 0}, "on_each_pair's_order": {"agree": 1, "disagree": 0}, "mean_difference": -0.18, "mean_absolute_difference_as_percent_of_the_mean_size": 6.4, "mean_absolute_difference_in_changes_between_members_as_percent_of_their_mean_size": 11.1}, "rev-vdW-DF2 against r²SCAN+rVV10": {"on_each_member's_sign": {"agree": 2, "disagree": 0}, "on_each_pair's_order": {"agree": 1, "disagree": 0}, "mean_difference": 0.295, "mean_absolute_difference_as_percent_of_the_mean_size": 10.5, "mean_absolute_difference_in_changes_between_members_as_percent_of_their_mean_size": 27.8}, "RPBE against r²SCAN+rVV10": {"on_each_member's_sign": {"agree": 2, "disagree": 0}, "on_each_pair's_order": {"agree": 1, "disagree": 0}, "mean_difference": 1.73, "mean_absolute_difference_as_percent_of_the_mean_size": 61.3, "mean_absolute_difference_in_changes_between_members_as_percent_of_their_mean_size": 77.8}}}]}